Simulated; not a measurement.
{"formula": "SrCd2Sb2", "space_group": "P-3m1", "property": "dielectric response", "method": {"name": "r²SCAN perturbation theory for the field, and r²SCAN+rVV10 finite displacements for the vibrations, at 0 K", "program": "dft", "known_error": "In our tests against measurements, in r²SCAN, electronic permittivities of main-group and closed-shell compounds were typically 4% too high (65 crystals), and static ones from 20 to 40 were 16% off (20, mostly measured at room temperature)."}, "notes": ["In our tests on crystals that have gaps under 1.5 eV and no Pb or Bi, the electronic permittivity was up to 40% off.", "The indices and the reflectance, at normal incidence, hold well below the gap and above the vibrations, and the polarisability is by Clausius and Mossotti's relation. A single permittivity is a mean over directions, and the single index and the reflectance follow from the mean electronic permittivity. The principal indices are listed lowest first, and the birefringence is their spread.", "Tensors have x along a and y in the plane of a and b, and a Born tensor is that of the atom at its site's listed position, with a row for each direction of the field.", "The listed frequencies are harmonic, at Γ and transverse, with each degenerate set given once. Stability away from Γ wasn't calculated.", "The remaining notes are on the crystal's structure and ground state.", "The ground state's two gaps alone don't show whether spin–orbit coupling has inverted the bands.", "With spin–orbit coupling a gap in r²SCAN+rVV10 is usually too narrow, unless the bands are inverted, so it needn't be nearer the real one than the gap without."], "caution": "Some of these results are doubtful; see the notes after them.", "structure": {"cell": {"a": 4.723, "c": 7.816}, "sites": [["Sr", "1a", 0, 0, 0], ["Cd", "2d", "1/3", "2/3", 0.3691], ["Sb", "2d", "1/3", "2/3", 0.7496]], "relaxed_in": "r²SCAN+rVV10", "starting_structure": "a measured one from the Crystallography Open Database"}, "values": {"static_permittivity": 20.3, "electronic_permittivity": 13.0, "ionic_permittivity": 7.38, "refractive_index": 3.6, "principal_refractive_indices": [3.374, 3.709, 3.709], "birefringence": 0.336, "reflectance_below_the_gap": 0.32, "electronic_polarisability_Å3_per_formula_unit": 28.8, "static_permittivity_tensor": [[20.1, 0, 0], [0, 20.1, 0], [0, 0, 20.9]], "electronic_permittivity_tensor": [[13.8, 0, 0], [0, 13.8, 0], [0, 0, 11.4]], "born_charges_e": [{"site": "Sr", "mean": 2.74, "tensor": [[2.39, 0, 0], [0, 2.39, 0], [0, 0, 3.43]]}, {"site": "Cd", "mean": 2.08, "tensor": [[2.27, 0, 0], [0, 2.27, 0], [0, 0, 1.7]]}, {"site": "Sb", "mean": -3.45, "tensor": [[-3.47, 0, 0], [0, -3.47, 0], [0, 0, -3.42]]}], "infrared_active_frequencies_cm-1": [94, 114, 130, 136], "permittivity_that_each_adds": [0.06, 3.15, 0.01, 4.17], "other_optical_frequencies_cm-1": [46, 83, 128, 140], "highest_polar_longitudinal_frequency_cm-1": 164}, "ground_state": {"method": "r²SCAN+rVV10", "program": "dft", "energy_above_hull_meV_per_atom": 0, "magnetic_order": "none"}, "notes_on_the_results": {"notes": ["The least direct gap is only 0.43 eV in r²SCAN+rVV10, whose gaps are usually too narrow, so the electronic permittivity and the figures that grow with it may be too large. In our tests r²SCAN's ε∞ was 7% above measurement in GaAs, but 29% in Cu₂O, whose band edge has d states.", "Of the 7.38 that the ions add to the mean permittivity, 4.17 comes from the vibration at 136 cm⁻¹ (kinetic energy 56% Sb, 31% Cd and 13% Sr) and 3.15 from that at 114 cm⁻¹ (52% Sb, 31% Sr and 16% Cd). The polar vibrations' mean frequency, weighted by what each adds and taken over inverse squares, is 125 cm⁻¹.", "The lowest optical vibration's kinetic energy is 54% Cd and 46% Sb, and the highest one's 54% Sb and 46% Cd.", "Spin–orbit coupling more than halves the gap in r²SCAN+rVV10, so these values, which leave it out, may be far off.", "The structure's symmetry forbids piezoelectricity.", "The remaining notes are on the crystal's structure and ground state.", "In r²SCAN+rVV10, a gap as narrow as this crystal's is often half the real one, or less."]}, "run_times": {"this_property": ["r²SCAN+rVV10 finite-difference Γ-point phonons with their ground state (5 atoms, 288 k-points): 26 s on 16 vCPUs (AMD EPYC).", "r²SCAN DFPT permittivity and Born charges with their ground state (5 atoms, 288 k-points, 1,125-point k-mesh for the density and further k-points of its own for the field's response): 60 s on 16 vCPUs (AMD EPYC).", "Together these used 23 vCPU-minutes."]}}